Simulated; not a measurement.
{"formula": "C16H15BrN2OS2", "space_group": "P-1", "property": "spin–orbit splittings at the band edges", "method": {"name": "r²SCAN with spin–orbit coupling", "program": "dft", "known_error": "In our tests on 11 semiconductors with no atom heavier than tellurium, r²SCAN's split-off energies were typically 5% under the measured ones (in Carrier and Wei, arXiv:cond-mat/0403409), while its gaps are usually too narrow, and its spin splittings have had only one test against measurement (Sakano et al., arXiv:1205.3005)."}, "notes": ["The bands, and so the gap, were made self-consistent with spin–orbit coupling, with no atom moved.", "The crystal has an inversion, which with time reversal keeps every level twofold, so no band's spins are split.", "Coordinates of k are in the reciprocal axes of the conventional cell.", "The remaining notes are on the crystal's structure and ground state.", "In a crystal of molecules, the gap in r²SCAN+rVV10 was typically 35 to 45% narrower than by G₀W₀ in our tests."], "values": {"r²SCAN_gap_without_the_coupling_eV": 2.19, "r²SCAN_gap_with_the_coupling_eV": 2.19, "valence_top_at": "Γ", "conduction_bottom_at": "zone-boundary point k = (0.5, −0.5, 0.5)", "valence_spin_splitting_meV": 0, "valence_spin_splitting_coefficient_α_eV_Å": 0, "conduction_spin_splitting_meV": 0, "conduction_spin_splitting_coefficient_α_eV_Å": 0}, "structure": {"cell": {"a": 6.129, "b": 11.605, "c": 11.835, "alpha": 109.92, "beta": 93.42, "gamma": 98.73}, "sites": [["C", "2i", 0.0123, 0.0733, 0.2116], ["C", "2i", -0.0064, 0.7095, 0.6858], ["C", "2i", 0.1081, 0.1985, 0.2397], ["C", "2i", 0.098, 0.581, 0.229], ["C", "2i", 0.1178, 0.3952, 0.045], ["C", "2i", 0.1263, 0.8335, 0.3519], ["C", "2i", 0.1789, 0.9578, 0.7397], ["C", "2i", 0.1874, 0.7411, 0.6404], ["C", "2i", 0.2185, 0.4818, 0.1567], ["C", "2i", 0.2294, 0.3054, 0.9754], ["C", "2i", 0.2693, 0.0034, 0.072], ["C", "2i", 0.2837, 0.8661, 0.6653], ["C", "2i", 0.4316, 0.4746, 0.1995], ["C", "2i", 0.4424, 0.2998, 0.0179], ["C", "2i", 0.4583, 0.6167, 0.8691], ["C", "2i", 0.4873, 0.902, 0.6191], ["H", "2i", 0.0491, 0.6013, 0.9881], ["H", "2i", 0.0623, 0.4238, 0.8191], ["H", "2i", 0.0801, 0.3875, 0.3367], ["H", "2i", 0.0707, 0.5759, 0.3177], ["H", "2i", 0.1489, 0.2402, 0.8883], ["H", "2i", 0.1652, 0.0222, 0.4508], ["H", "2i", 0.2581, 0.226, 0.2042], ["H", "2i", 0.2277, 0.0642, 0.0241], ["H", "2i", 0.2503, 0.055, 0.7598], ["H", "2i", 0.2868, 0.9139, 0.0067], ["H", "2i", 0.2941, 0.6225, 0.8342], ["H", "2i", 0.4244, 0.0465, 0.1323], ["H", "2i", 0.4391, 0.1709, 0.4429], ["H", "2i", 0.4691, 0.769, 0.0373], ["H", "2i", 0.5128, 0.5414, 0.286], ["O", "2i", 0.0928, 0.9761, 0.1373], ["N", "2i", 0.2313, 0.9534, 0.3893], ["N", "2i", 0.4225, 0.982, 0.3463], ["S", "2i", 0.1175, 0.2065, 0.6041], ["S", "2i", 0.2728, 0.7311, 0.2547], ["Br", "2i", 0.3206, 0.6086, 0.5435]], "relaxed_in": "r²SCAN+rVV10", "starting_structure": "a measured one from the Crystallography Open Database"}, "ground_state": {"method": "r²SCAN+rVV10", "program": "dft", "energy_above_hull_meV_per_atom": 266, "magnetic_order": "none"}, "notes_on_the_results": {"notes": ["Without the coupling, neither edge is a threefold level that lies clear of the other bands, so no split-off energy is given.", "The remaining notes are on the crystal's structure and ground state.", "Its volume ends 6% smaller than in the measured structure from which it began. The calculation leaves out thermal and zero-point expansion."]}, "run_times": {"this_property": ["r²SCAN single point, 2 runs (74 atoms): 18 s (16 k-points) and 33 s (54 k-points) on 16 vCPUs (Intel Xeon).", "r²SCAN single point with band energies, 2 runs (74 atoms, 16 k-points): 34 s (bands at 38 k-points) and 55 s (bands at 66 k-points) on 16 vCPUs (Intel Xeon).", "r²SCAN+SOC single point with band energies (74 atoms, 16 k-points, with a search for the band edges over many further k-points): 1.8 min on 16 vCPUs (Intel Xeon).", "Together these used 66 vCPU-minutes."]}}